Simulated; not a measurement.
{"formula": "KLaAg2Sb2", "space_group": "P-3m1", "property": "relaxed structure and formation energy", "method": {"name": "r²SCAN+rVV10", "program": "dft"}, "notes": ["A learned potential took the relaxation's first steps, and DFT finished it. No distortion of lower symmetry was looked for, except any that an order of spins or orbitals brings, so the crystal may be unstable against one.", "The values with spin–orbit coupling rest on a further run, with no atom moved. All the others leave it out. The states at the Fermi level that it has with the coupling are averaged over about 0.1 eV.", "The hull is built from a list of measured and predicted phases of these elements, in the same method. Most of those were relaxed by a learned potential and then loosely by DFT, which in a few left the potential's cell as it was.", "In our tests the cohesive energies of 22 transition metals missed by 0.4 eV per atom on average, and a compound carries its elements' errors in proportion.", "Our list of phases has no other structure of this formula, so none was compared.", "With spin–orbit coupling a gap in r²SCAN+rVV10 is usually too narrow, so it needn't be nearer the real one than the gap without."], "caution": "Some of these results are doubtful; see the notes after them.", "structure": {"cell": {"a": 4.75, "c": 8.848}, "sites": [["K", "1a", 0, 0, 0], ["La", "1b", 0, 0, 0.5], ["Ag", "2d", "1/3", "2/3", 0.2704], ["Sb", "2d", "1/3", "2/3", 0.7178]], "relaxed_in": "r²SCAN+rVV10", "before_relaxation": {"source": "a guess, made by putting other elements into another crystal's structure, and relaxing or resizing it with learned potentials", "space_group": "P-3m1", "cell": {"a": 4.755, "c": 9.039}, "sites": [["K", "1a", 0, 0, 0], ["La", "1b", 0, 0, 0.5], ["Ag", "2d", "1/3", "2/3", 0.2795], ["Sb", "2d", "1/3", "2/3", 0.7198]]}}, "values": {"formation_energy_eV_per_atom": -0.717, "energy_above_hull_meV_per_atom": 0, "cohesive_energy_eV_per_atom": 3.56, "band_gap_eV": 0.13, "gap_is_direct": false, "least_direct_gap_eV": 0.92, "density_g_per_cm3": 6.12, "volume_Å3_per_atom": 28.81, "magnetic_order": "none", "formation_energy_with_spin_orbit_eV_per_atom": -0.718, "band_gap_with_spin_orbit_eV": 0.0, "states_at_fermi_level_with_spin_orbit_per_eV_per_atom": 0.02, "dimensions_of_bonding": 3, "is_polar": false, "nearest_neighbours_Å": {"Ag–Sb": 2.74, "La–Sb": 3.35, "K–Ag": 3.64}, "neighbours": {"K": "6 Ag at 3.64 Å and 6 Sb at 3.71 Å", "La": "6 Sb at 3.35 Å and 6 Ag at 3.41 Å", "Ag": "3 Sb at 2.74 Å, 3 La at 3.41 Å and 3 K at 3.64 Å", "Sb": "3 Ag at 2.74 Å, 3 La at 3.35 Å and 3 K at 3.71 Å"}, "lowest_mixture_of_other_formulas": [{"formula": "K3Ag3Sb2", "space_group": "R-3m", "share_of_atoms": 0.444, "formation_energy_eV_per_atom": -0.398, "structure_is_by_analogy": true}, {"formula": "LaSb", "space_group": "Fm-3m", "share_of_atoms": 0.222, "formation_energy_eV_per_atom": -1.52, "structure_is_from": "the Materials Project"}, {"formula": "LaAgSb2", "space_group": "P4/nmm", "share_of_atoms": 0.222, "formation_energy_eV_per_atom": -0.86, "structure_is_from": "the Materials Project"}, {"formula": "Ag", "share_of_atoms": 0.111}], "energy_above_that_mixture_meV_per_atom": -12}, "notes_on_the_results": {"notes": ["With a gap as narrow as this crystal's, r²SCAN+rVV10 can put the wrong valley lowest, as it does in Ge.", "The formation energy is relative to bcc K, double hcp La, fcc Ag and rhombohedral Sb.", "The relaxed crystal is itself among the listed phases, one built by analogy with a form of KLaAu₂Sb₂.", "No moments survive from a start with parallel spins.", "The band gap is indirect, from Γ to L. The least direct gap lies at a point near k = (0, 0, 0.17). Here k is in the reciprocal axes of the conventional cell.", "With spin–orbit coupling it has no gap, as the valence and conduction bands touch.", "In r²SCAN+rVV10, a gap as narrow as this crystal's is often half the real one, or less."], "on_the_method": {"known_error": "On compounds with a large volume per atom in our tests, it missed measured formation enthalpies by 0.06 eV per atom and volumes by 1.7% on average. Its competing phases and elements may have used any of our builds. Put on one zero, their energies agreed within 0.13 meV per atom in nine of ten, but about one magnetic run in fifty ended in another state."}}, "run_times": {"relaxation_and_ground_state": ["The learned potential PET-MAD, first guess at the structure, which DFT may not use (6 atoms): 9 s on 4 vCPUs (AMD EPYC).", "r²SCAN+rVV10 single point, 6 runs (6 atoms): from 5 s (81 k-points, light settings) to 10 s (75 k-points, spin-polarised) on 4 vCPUs, summing to 41 s.", "r²SCAN+rVV10 relaxation (6 atoms, 144 k-points, 6 steps): 12 s on 4 vCPUs (AMD EPYC).", "r²SCAN+rVV10 single point with band energies, 2 runs (6 atoms, 196 k-points): 9 s (bands at 35 k-points) and 12 s (bands at 111 k-points) on 4 vCPUs (AMD EPYC).", "r²SCAN+rVV10+SOC single point with band energies (6 atoms, 81 k-points, bands at 11 k-points): 4 s on 16 vCPUs (AMD EPYC).", "r²SCAN+rVV10+SOC single point with density of states (6 atoms, 144 k-points, 1,152-point k-mesh for the density of states): 66 s on 16 vCPUs (Intel Xeon).", "Together these used 24 vCPU-minutes."]}}